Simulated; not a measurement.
{"formula": "LiPrO2", "space_group": "P2_1/c", "property": "point defect", "of": {"defect": "F on O's site", "site": ["O", "4e", 0.0733, 0.6305, 0.7961]}, "method": {"name": "HSE06 supercell at one k-point, with the atoms held where r²SCAN left them after a search in PBEsol, and corrected for its size", "program": "VASP 6.6.1, with our DFT code for the band gap and the permittivities, and pydefect 0.10.1 for the correction"}, "notes": ["Charges from +1 to −1 were calculated, in a supercell of 64 atoms whose images lie 9.5 Å apart. There, at one mean-value k-point, away from Γ, VASP relaxed twelve defect structures with PBEsol, and then, with r²SCAN, the best at each charge that the defect held. A relaxation stops, often at its first step in the second functional, once it is predicted to gain under 4 meV more in the first or 8 meV in the second, and that gain is counted. One that runs out of steps may have up to 50 meV left. The size correction (after Kumagai and Oba) uses a static permittivity of 15.1 to 19.5 by axis. Of two sites it is on the one that is lowest at a charge of +1, by 0.04 eV in PBEsol. Its other charges were started only there, and on another site its levels may differ.", "Only the nearest neighbours are listed, so longer bonds may be left out.", "The remaining notes are on the crystal's structure and ground state.", "Pr is calculated as trivalent, with its 4f electrons held in the core, so their moment and levels are left out. Its PAW file is pslibrary's, regenerated with an added f projector that was set by agreement with VASP.", "Pr's filled 4f level can really lie above the anions' bands, and narrow the gap greatly.", "The gap in r²SCAN is usually too narrow, unless a real 4f level lies inside it."], "caution": "Some of these results are doubtful; see the notes after them.", "structure": {"cell": {"a": 5.813, "b": 6.146, "c": 5.827, "beta": 102.26}, "sites": [["Li", "4e", 0.1638, 0.1418, 0.1888], ["Pr", "4e", 0.2989, 0.57, 0.1984], ["O", "4e", 0.0733, 0.6305, 0.7961], ["O", "4e", 0.4084, 0.2386, 0.9838]], "relaxed_in": "r²SCAN", "starting_structure": "a calculated one from the Materials Project"}, "values": {"host_band_gap_eV": 4.96, "stable_charges": [1, 0], "further_charges_may_be_stable": true, "transition_levels": [{"charges": "+1/0", "above_valence_band_eV": 4.56, "below_conduction_band_eV": 0.39}]}, "ground_state": {"method": "r²SCAN", "program": "our DFT code", "energy_above_hull_meV_per_atom": 0, "magnetic_order_without_4f_moments": "none"}, "notes_on_the_results": {"notes": ["VASP then ran HSE06 on three of the defect's structures and on the perfect cell, with the atoms held. Those are the states that were stable in r²SCAN or might become so, and the hybrid hasn't tested any other charge. The valence-band top is the perfect cell's highest level, moved by r²SCAN's step from its k-point to the true top, and the gap of 5.0 eV is HSE06's by our DFT code. The 4f electrons of Pr are held in the core, so any band edge, level or trapping that they would bring is left out.", "As the Fermi level rises through the gap, the defect's charge goes from +1 to 0. (+1/0) lies 4.56 eV above the valence-band top and 0.39 eV below the conduction-band bottom. No negative state was found to be stable in the gap (but no starting structure put a second electron into the first one's distortion).", "Counting from the valence-band top, the study from r²SCAN's energies, in the same gap, has (+1/0) at 4.29 eV. That study's energy at a charge of 0 isn't plain r²SCAN's, whose self-interaction tends to spread a carrier. The trapped electron's energy is taken from its orbital, as calculated in the same structure without that carrier. Not all of that study's levels are settled.", "At a charge of +1, it has 2 Li at 1.95 to 2.05 Å and 3 Pr at 2.53 to 2.59 Å, where O had 2 Li at 1.90 to 1.98 Å and 3 Pr at 2.40 to 2.50 Å. At a charge of 0, with one unpaired electron and 67% of the atoms' spin on three Pr, it has 2 Li at 1.94 to 2.08 Å and 3 Pr at 2.49 to 2.55 Å, where O had 2 Li at 1.90 to 1.98 Å and 3 Pr at 2.40 to 2.50 Å.", "With self-interaction taken out, the study in r²SCAN traps an electron 0.67 eV from the conduction-band bottom, at a charge of 0. Methods can differ by half an eV or more on such a carrier, even on one structure.", "HSE06 often makes so wide a gap too narrow, by a few tenths of an eV or, in the widest, by over 2 eV, so levels may lie further from one edge or both than is given, and one just inside the true gap may be missed.", "The remaining notes are on the crystal's structure and ground state.", "Learned potentials relaxed some other structures of this formula and put them higher, and DFT didn't calculate them, so one may still be lower."], "on_the_method": {"known_error": "Twenty donors' levels were 0.13 eV from measured ones on average, but the eight deeper than 0.1 eV were 0.3 off and the worst 1.2."}}, "run_times": {"this_property": ["Our DFT code, r²SCAN single point (16 atoms, 48 k-points): 10 s on 4 vCPUs (AMD EPYC).", "Our DFT code, HSE06 single point with band energies (16 atoms, 30 k-points, bands at 3 k-points): 73 s on 16 vCPUs (AMD EPYC).", "Our DFT code, r²SCAN single point with band energies (16 atoms, 90 k-points, bands at 4 k-points): 12 s on 4 vCPUs (AMD EPYC).", "Our DFT code, r²SCAN DFPT Γ-point phonons, permittivity and Born charges with their ground state (16 atoms, 48 k-points, 4×4×4 k-mesh for the field's response in a reduced basis, 128-point k-mesh for the sum of the electric susceptibility): 4.5 min on 16 vCPUs (AMD EPYC).", "pydefect, finite-size charge corrections, 17 runs: 1 to 3 s each on 4 vCPUs (AMD EPYC), summing to 34 s.", "Its runs, timed or not, include those on the perfect crystal, and the semilocal search for the defect's structures."]}}